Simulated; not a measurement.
{"material": "amorphous In₈₁Zr₁₂Ga₇ oxide", "family": "amorphous oxide semiconductors", "design": {"base": "In", "second": "Zr", "second_percent": 12, "third": "Ga", "third_percent": 7, "fourth": null, "fourth_percent": 0}, "nominal_atomic_percent": {"Ga": 2.73, "In": 31.64, "O": 60.94, "Zr": 4.69}, "method": "One cell of this glass, which learned potentials quenched from the melt and DFT then relaxed. One cell's values scatter about the glass's. Springs kept the hot anions from pairing. So fast a quench leaves more disorder than a real glass has, and the composition may really crystallise or unmix. VASP then calculated the cells in r²SCAN+rVV10 at one k-point, without spin. A cell counts as relaxed if no force is over 0.15 eV/Å. A learned potential proposes how the ions follow a strain or a field, and directions in which it slides are pinned. That can leave one cell's modulus a fifth too high. The moduli are Voigt's averages, an upper bound. Neighbours are counted within 1.32 times the cation's usual distance to its three nearest anions, and their means are over the cations. The mean bond length averages each kind of bond's median. The formation energy is from the elements' crystals and molecules, whose runs had their own cutoff and k-meshes, with no correction. The electrons' responses are plain r²SCAN's. ε∞ is from our DFT code, by perturbation theory on a 3×3×3 mesh, with the cells as VASP had relaxed them. The ions' part of κ is VASP's, with Born charges from a finite field at one k-point. The spectrum is VASP's, of independent electrons on a 3×3×3 mesh, with the empty bands raised by HSE06's shift. Tauc's line is fitted where α is 30,000 to 200,000 per cm, and no gap is given where it ends well below the cells' lowest transitions. The index is at 633 nm, from our DFT code's ε∞, with that spectrum's dispersion.", "check_against_measurements": {"summary": "Against measurements on dense films and bulk glasses of oxides and oxynitrides, this method's mean error, and its root-mean-square error in a change, were: density 1% low and 5% (45 cases); Young's modulus 18% low and 21% (29 cases); index 1% high and 3% (34 cases); dielectric constant κ 3% low and 37% (76 cases); Tauc gap 13% low and 23% (31 cases, and 1 with no value). Over amorphous materials of all sorts, they were 1% high and 2% for 50 bond lengths, and 1% high and 13% for 53 coordination numbers. No formation energy or thermal conductivity was compared. Those cases had ε∞ from VASP's finite field at one k-point, so the index and κ with our DFT code's ε∞ haven't been compared with measurements.", "properties": {"density": {"bar": "met", "least_change_taken_as_resolved": "12%"}, "Young's modulus": {"bar": "missed, with an error in a change of 21% (23% among films), against a bar of 11% and 64% for predicting no change", "least_change_taken_as_resolved": "26%"}, "refractive index": {"bar": "missed, with an error in a change of 4.1% among films, against a bar of 3.5% and 19% for predicting no change", "least_change_taken_as_resolved": "7%"}, "dielectric constant κ": {"bar": "missed, with an error in a change of 37% (45% among films), against a bar of 15% and 90% for predicting no change", "least_change_taken_as_resolved": "57%"}, "mean bond length": {"bar": "missed, with an error in a change of 2.7% among films, against a bar of 2% and 22% for predicting no change", "least_change_taken_as_resolved": "4%"}, "mean coordination number": {"bar": "missed, with an error in a change of 13% (15% among films), against a bar of 10% and 69% for predicting no change", "least_change_taken_as_resolved": "17%"}}}, "atoms_in_the_cell": {"Ga": 3, "In": 31, "O": 59, "Zr": 4}, "density_g_per_cm3": 6.571, "youngs_modulus_gpa": 112.532, "mean_coordination": 5.579, "mean_bond_length_angstrom": 2.129, "formation_energy_ev_per_atom": -2.009, "static_dielectric_constant": 19.653, "refractive_index": 2.165, "bulk_modulus_gpa": 122.232, "shear_modulus_gpa": 41.785, "electronic_dielectric_constant": 4.439, "hse06_gap_between_levels_at_gamma_ev": 2.406, "failures": [], "structure_from_the_learned_potential": {"cubic_cell_side_angstrom": 10.881, "positions_angstrom": {"Ga": [[8.767, 7.842, 7.494], [4.945, 6.403, 6.792], [1.162, 0.995, 5.209]], "In": [[6.132, 1.014, 5.921], [8.519, 0.037, 9.133], [9.253, 2.317, 3.968], [2.962, 6.32, 4.396], [2.98, 8.691, 9.572], [2.842, 3.51, 10.407], [3.471, 10.314, 3.898], [6.363, 2.869, 9.132], [10.295, 7.616, 4.277], [10.319, 10.47, 2.211], [9.158, 10.655, 5.842], [0.41, 2.356, 7.698], [0.959, 0.328, 10.135], [5.778, 9.359, 8.243], [6.847, 0.176, 2.815], [9.372, 5.067, 8.937], [4.643, 0.772, 0.441], [9.291, 2.165, 0.46], [7.612, 5.808, 3.735], [10.361, 4.836, 5.616], [3.457, 0.949, 8.123], [3.844, 3.288, 5.66], [4.872, 6.073, 9.779], [6.226, 8.154, 4.892], [4.993, 3.203, 2.716], [0.921, 9.345, 7.001], [1.52, 2.532, 2.231], [1.86, 5.819, 7.66], [7.196, 4.461, 6.65], [10.682, 8.151, 9.938], [7.278, 5.095, 0.748]], "O": [[8.878, 7.051, 9.411], [0.445, 6.677, 0.354], [0.031, 2.812, 5.484], [8.72, 0.97, 2.114], [10.424, 0.424, 4.192], [7.721, 0.317, 7.237], [7.089, 8.378, 6.886], [6.764, 9.326, 1.625], [3.452, 5.22, 6.45], [4.82, 10.742, 7.034], [10.304, 3.254, 2.448], [3.45, 2.487, 1.27], [9.526, 9.464, 0.436], [2.019, 10.123, 5.377], [9.838, 9.31, 8.391], [4.428, 7.686, 8.405], [5.764, 7.055, 3.065], [0.437, 1.056, 1.102], [3.546, 4.346, 3.811], [3.023, 5.211, 9.321], [4.465, 2.081, 9.587], [6.823, 4.273, 2.572], [8.184, 7.837, 4.12], [4.945, 1.975, 4.461], [8.172, 3.556, 8.247], [0.35, 8.732, 2.805], [1.338, 7.7, 8.389], [6.255, 5.826, 5.418], [5.98, 5.558, 8.067], [2.421, 2.014, 6.56], [3.215, 8.069, 3.08], [0.063, 0.496, 6.783], [9.193, 4.248, 0.067], [1.391, 6.092, 2.694], [4.049, 10.167, 1.851], [2.022, 10.314, 8.514], [7.512, 1.503, 10.261], [1.393, 9.272, 0.062], [2.217, 1.291, 3.7], [7.274, 9.306, 9.648], [8.413, 3.973, 5.008], [5.685, 2.856, 6.987], [1.191, 4.008, 0.774], [5.971, 1.636, 1.725], [9.077, 6.05, 6.929], [10.007, 8.715, 6.008], [4.448, 10.192, 9.824], [5.72, 4.288, 10.598], [9.864, 5.677, 3.656], [3.499, 7.451, 0.409], [1.856, 2.042, 9.267], [1.038, 6.376, 5.581], [4.251, 7.632, 5.598], [6.157, 7.044, 0.278], [7.784, 0.887, 4.613], [8.684, 6.513, 1.397], [0.253, 4.45, 7.9], [5.588, 10.095, 4.291], [10.147, 1.365, 9.443]], "Zr": [[4.959, 8.215, 1.744], [10.624, 5.24, 1.668], [1.76, 7.739, 1.627], [7.896, 8.234, 0.375]]}}, "structure_relaxed_by_dft": {"cubic_cell_side_angstrom": 10.867, "positions_angstrom": {"Ga": [[8.762, 7.829, 7.498], [4.94, 6.385, 6.801], [1.136, 1.004, 5.202]], "In": [[6.11, 1.01, 5.908], [8.502, 0.038, 9.141], [9.233, 2.312, 3.962], [2.972, 6.309, 4.383], [2.988, 8.686, 9.544], [2.852, 3.51, 10.388], [3.494, 10.377, 3.905], [6.342, 2.89, 9.109], [10.283, 7.62, 4.278], [10.298, 10.455, 2.209], [9.12, 10.62, 5.844], [0.395, 2.345, 7.701], [0.967, 0.336, 10.137], [5.783, 9.365, 8.21], [6.848, 0.167, 2.815], [9.365, 5.051, 8.928], [4.665, 0.772, 0.424], [9.269, 2.173, 0.463], [7.617, 5.816, 3.716], [10.352, 4.828, 5.61], [3.445, 0.96, 8.097], [3.824, 3.267, 5.631], [4.853, 6.076, 9.781], [6.213, 8.135, 4.892], [4.984, 3.191, 2.693], [0.933, 9.341, 6.984], [1.523, 2.548, 2.225], [1.863, 5.812, 7.632], [7.193, 4.453, 6.635], [10.685, 8.142, 9.918], [7.254, 5.075, 0.75]], "O": [[8.872, 7.035, 9.416], [0.442, 6.68, 0.364], [0.034, 2.803, 5.458], [8.702, 0.969, 2.104], [10.393, 0.407, 4.188], [7.666, 0.272, 7.246], [7.079, 8.343, 6.878], [6.764, 9.308, 1.622], [3.459, 5.188, 6.438], [4.783, 10.718, 6.997], [10.268, 3.259, 2.433], [3.447, 2.468, 1.259], [9.523, 9.46, 0.428], [2.023, 10.121, 5.365], [9.827, 9.306, 8.39], [4.436, 7.669, 8.378], [5.77, 7.029, 3.06], [0.446, 1.055, 1.119], [3.538, 4.333, 3.782], [3.005, 5.22, 9.308], [4.462, 2.081, 9.556], [6.821, 4.252, 2.58], [8.181, 7.876, 4.104], [4.894, 1.921, 4.428], [8.169, 3.533, 8.23], [0.345, 8.715, 2.792], [1.343, 7.693, 8.371], [6.265, 5.836, 5.418], [5.974, 5.506, 8.084], [2.393, 2.021, 6.55], [3.228, 8.059, 3.071], [0.031, 0.492, 6.782], [9.168, 4.253, 0.06], [1.398, 6.077, 2.693], [4.055, 10.166, 1.855], [2.018, 10.31, 8.502], [7.485, 1.515, 10.244], [1.411, 9.258, 0.066], [2.205, 1.312, 3.698], [7.262, 9.282, 9.637], [8.405, 3.963, 5.003], [5.667, 2.853, 6.949], [1.188, 4.014, 0.76], [5.973, 1.63, 1.729], [9.066, 6.034, 6.925], [10.001, 8.693, 6.016], [4.461, 10.177, 9.8], [5.668, 4.274, 10.614], [9.857, 5.68, 3.666], [3.512, 7.448, 0.4], [1.848, 2.048, 9.259], [1.051, 6.368, 5.584], [4.239, 7.618, 5.593], [6.156, 7.027, 0.281], [7.769, 0.896, 4.623], [8.665, 6.485, 1.431], [0.254, 4.439, 7.882], [5.594, 10.072, 4.29], [10.13, 1.364, 9.446]], "Zr": [[4.962, 8.212, 1.751], [10.606, 5.241, 1.675], [1.769, 7.74, 1.631], [7.901, 8.209, 0.37]]}}, "run_times": ["r²SCAN response to a field in our DFT code, 4 runs (97 to 100 atoms): 28 to 34 s each on one H100."]}